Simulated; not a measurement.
{"formula": "Rb3I2Cl", "space_group": "P-3m1", "property": "spin–orbit splittings at the band edges", "method": {"name": "r²SCAN with spin–orbit coupling", "program": "dft", "known_error": "In our tests on 11 semiconductors with no atom heavier than tellurium, r²SCAN's split-off energies were typically 5% under the measured ones (in Carrier and Wei, arXiv:cond-mat/0403409), while its gaps are usually too narrow, and its spin splittings have had only one test against measurement (Sakano et al., arXiv:1205.3005)."}, "notes": ["The bands, and so the gap, were made self-consistent with spin–orbit coupling, with no atom moved.", "The crystal has an inversion, which with time reversal keeps every level twofold, so no band's spins are split.", "The remaining notes are on the crystal's structure and ground state.", "The gap of a halide in r²SCAN+rVV10 is typically 25 to 35% too narrow, by our tests.", "With spin–orbit coupling a gap in r²SCAN+rVV10 is usually too narrow, so it needn't be nearer the real one than the gap without."], "values": {"r²SCAN_gap_without_the_coupling_eV": 4.47, "r²SCAN_gap_with_the_coupling_eV": 4.16, "valence_top_at": "Γ", "conduction_bottom_at": "Γ", "valence_spin_splitting_meV": 0, "valence_spin_splitting_coefficient_α_eV_Å": 0, "conduction_spin_splitting_meV": 0, "conduction_spin_splitting_coefficient_α_eV_Å": 0}, "structure": {"cell": {"a": 4.974, "c": 12.221}, "sites": [["Rb", "1a", 0, 0, 0], ["Rb", "2d", "1/3", "2/3", 0.3603], ["I", "2d", "1/3", "2/3", 0.8196], ["Cl", "1b", 0, 0, 0.5]], "relaxed_in": "r²SCAN+rVV10", "starting_structure": "a calculated one from the Open Quantum Materials Database"}, "ground_state": {"method": "r²SCAN+rVV10", "program": "dft", "energy_above_hull_meV_per_atom": 13, "magnetic_order": "none"}, "notes_on_the_results": {"notes": ["Without the coupling, neither edge is a threefold level that lies clear of the other bands, so no split-off energy is given."]}, "run_times": {"this_property": ["r²SCAN single point, 2 runs (6 atoms): 4 s (50 k-points) and 17 s (144 k-points) on 4 vCPUs.", "r²SCAN single point with band energies, 2 runs (6 atoms, 50 k-points): 8 s (bands at 3 k-points) and 15 s (bands at 51 k-points) on 4 vCPUs (Intel Xeon).", "r²SCAN+SOC single point with band energies (6 atoms, 50 k-points, with a search for the band edges over many further k-points): 7 s on 16 vCPUs (AMD EPYC).", "Together these used 4.8 vCPU-minutes."]}}